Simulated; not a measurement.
{"formula": "ZrCoZn3", "space_group": "P2_1/m", "property": "electric field gradients and quadrupole couplings", "method": {"name": "r²SCAN", "program": "dft", "known_error": "In our tests on 74 crystals, none a known magnet or with a U, 83 quadrupole couplings lay typically 10% from the measured ones, but small ones can be far off, and in four salts with nearly degenerate d orbitals Fe's Mössbauer splittings were mostly 1.6 to 3 times too large."}, "notes": ["The gradients are for atoms at rest. Vzz is the tensor's principal value of largest size. A coupling is the size of eQVzz/h, for the isotope's tabulated quadrupole moment Q (Stone, IAEA, INDC(NDS)-0833, 2021). A site's number counts its element's sites in the structure's order.", "The gradients are those of the magnetic state, whose order, uneven filling of the orbitals or slight distortion can give a site a gradient or an asymmetry that the structure's symmetry forbids. Where it makes a site's atoms differ, the largest is given. An NQR line leaves out the hyperfine field of that order, which would split it.", "The remaining notes are on the crystal's structure and ground state.", "r²SCAN puts the magnetic metals Cr, Fe and Co too low in energy beside many of their compounds, so one that has been made can seem unstable, most of all where that element is among its competing phases.", "r²SCAN can give a metal moments that are too large, or that the real one lacks, and can choose the wrong order."], "caution": "Some of these results are doubtful; see the notes after them.", "structure": {"cell": {"a": 6.182, "b": 4.032, "c": 6.215, "beta": 101.81}, "sites": [["Zr", "2e", 0.1628, 0.25, 0.2366], ["Co", "2e", 0.8182, 0.25, 0.4632], ["Zn", "2e", 0.1452, 0.25, 0.7644], ["Zn", "2e", 0.4957, 0.25, 0.6382], ["Zn", "2e", 0.6396, 0.25, 0.0579]], "relaxed_in": "r²SCAN", "starting_structure": "a calculated one from the Alexandria database"}, "values": {"sites": {"Zr": {"Vzz_1e21_V_per_m2": 4.3, "asymmetry": 0.41, "isotope": "91Zr", "quadrupole_coupling_size_MHz": 18.3, "highest_NQR_line_MHz": 5.31}, "Co": {"Vzz_1e21_V_per_m2": 1.87, "asymmetry": 0.34, "Vzz_axis": "at 38° to its shortest bond (to Zn)", "isotope": "59Co", "quadrupole_coupling_size_MHz": 19.0, "highest_NQR_line_MHz": 4.03}, "Zn1": {"Vzz_1e21_V_per_m2": 2.58, "asymmetry": 0.69, "isotope": "67Zn", "quadrupole_coupling_size_MHz": 7.61, "highest_NQR_line_MHz": 2.12}, "Zn2": {"Vzz_1e21_V_per_m2": -4.17, "asymmetry": 0.13, "isotope": "67Zn", "quadrupole_coupling_size_MHz": 12.3, "highest_NQR_line_MHz": 3.67}, "Zn3": {"Vzz_1e21_V_per_m2": -3.1, "asymmetry": 0.64, "isotope": "67Zn", "quadrupole_coupling_size_MHz": 9.14, "highest_NQR_line_MHz": 2.56}}}, "ground_state": {"method": "r²SCAN", "program": "dft", "energy_above_hull_meV_per_atom": 88, "magnetic_order": "antiferromagnetic"}, "notes_on_the_results": {"notes": ["By Löwdin's projections, Co's d orbitals hold 7.92 electrons, and dxy + dx²−y² − (dxz + dyz)/2 − dz² is +0.03, with z along the axis of Vzz. These counts move charge from anions to cations, so they compare only between sites with like neighbours, and to about 0.03 electron. A positive imbalance makes Vzz more positive, but uneven p orbitals, which aren't counted, often outweigh it.", "At Zr, Zn1, Zn2 and Zn3, a coarser mesh of k-points may change the gradient by up to a quarter, or by 0.04 × 10²¹ V/m² where it is small.", "The remaining notes are on the crystal's structure and ground state.", "In its magnetic order, a distortion strains the crystal by up to 0.4% and shifts atoms by up to 0.02 Å, which is averaged out in the structure that is given."]}, "run_times": {"this_property": ["r²SCAN single point with electric field gradients, 2 runs (20 atoms, spin-polarised): 2.1 min (288 k-points) and 4.5 min (648 k-points) on 16 vCPUs (Intel Xeon).", "r²SCAN single point (20 atoms, 288 k-points, spin-polarised): 70 s on 16 vCPUs (AMD EPYC).", "Together these used 2.1 vCPU-hours."]}}